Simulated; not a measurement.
{"formula": "CaSiAs2", "space_group": "I-42d", "property": "second-order optical susceptibility", "method": {"name": "r²SCAN perturbation theory to third order, for the electrons at low frequency with the ions held", "program": "The DFT code, with our own scripts for the figures over directions", "known_error": "In our tests on CdTe, ZnGeP₂, GaAs and ZnO, whose gaps in r²SCAN are under 1.5 eV, the largest entries were 1.2, 1.2, 1.35 and 3.2 times those measured with infrared light (ZnO's by Zu et al., arXiv:2304.14532), and a smaller entry was far rougher."}, "notes": ["The response has local fields but no excitons, and keeps r²SCAN's own gap, which is about 1.4 eV on its k-mesh, though a mesh can miss the band edges.", "d is half of χ⁽²⁾, in Voigt's notation with x, y and z along a, b and c. Symmetry, and Kleinman's at low frequency, gives the entries that aren't listed, and all change sign in the inverted crystal.", "A powder's d is Kurtz and Perry's root mean square over orientations, which ignores phase matching. The largest d is a size, without its sign.", "The remaining notes are on the crystal's structure and ground state.", "The gap in r²SCAN is typically 20 to 30% too narrow, by our tests."], "caution": "The crystal's structure or ground state is in some doubt; see the notes after the results.", "structure": {"cell": {"a": 6.816, "c": 8.319}, "sites": [["Ca", "4a", 0, 0, 0], ["Si", "4b", 0, 0, 0.5], ["As", "8d", 0.322, 0.25, 0.125]], "relaxed_in": "r²SCAN", "starting_structure": "a calculated one from the Alexandria database"}, "values": {"powder_d_pm_per_V": 27.5, "largest_d_with_pump_and_harmonic_polarised_alike_pm_per_V": 37.6, "light_polarised_for_that_d": "at θ = 55° from z and φ = 45° from x", "d_pm_per_V": {"d14": 32.6}, "refractive_indices_for_light_polarised": {"across c": 3.118, "along c": 2.987}, "miller_ratio_pm_per_V": 0.046}, "ground_state": {"method": "r²SCAN", "program": "dft", "energy_above_hull_meV_per_atom": 73, "magnetic_order": "none"}, "notes_on_the_results": {"notes": ["Miller's ratio is the powder's d over the cube of the mean linear susceptibility. The run bounds its own numerical error at 0.04 pm/V in an entry of d.", "The remaining notes are on the crystal's structure and ground state.", "In a separate calculation of its elastic constants at 0 K, a strain lowered the structure's energy, so it came out mechanically unstable. These values are for it undistorted."]}, "run_times": {"this_property": ["r²SCAN DFPT Raman tensors and χ⁽²⁾ with their ground state (8 atoms, 4×4×4 k-mesh, 6×6×6 k-mesh for the density and further k-points of its own for the field's response): 54 s on 16 vCPUs (Intel Xeon)."]}}